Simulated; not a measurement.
{"material": "amorphous Si₃₀Ge₁₉S₃₇Te₁₄", "nominal_atomic_percent": {"Ge": 19.0, "S": 37.0, "Si": 30.0, "Te": 14.0}, "how_its_cells_were_made": "A learned potential (a NEP) cooled 6 melts of about 100 atoms (starting temperature 1200 K) at 0.7 K/ps, under 0.3 GPa, and another, PET-MAD, annealed them. VASP, in r²SCAN+rVV10 without spin, then relaxed each glass's atoms and volume at 0 K. The melts were cooled under a load, which was chosen to bring six trial glasses near their measured densities. So fast a quench leaves more disorder than a real glass has, and the composition may really crystallise or unmix.", "cell": "Number 6 of 6. One cell's values scatter about the glass's.", "atoms_in_the_cell": {"Ge": 19, "S": 37, "Si": 30, "Te": 14}, "structure": {"method": "A learned potential's quench, last relaxed in r²SCAN+rVV10 by our DFT code.", "cubic_cell_side_angstrom": 14.119, "positions_angstrom": {"Ge": [[4.9, 9.18, 0.75], [0.46, 7.81, 12.02], [10.33, 12.37, 3.26], [1.43, 8.9, 14.02], [10.42, 7.48, 2.25], [8.34, 7.11, 3.74], [8.68, 0.29, 2.4], [5.17, 7.12, 2.2], [6.18, 5.63, 4.04], [0.35, 13.54, 12.73], [12.69, 6.37, 1.48], [10.23, 11.74, 13.67], [12.7, 1.34, 12.66], [13.45, 10.12, 0.66], [13.07, 9.34, 10.64], [9.91, 9.7, 1.31], [6.75, 10.93, 0.78], [0.04, 2.28, 1.47], [8.31, 10.99, 2.69]], "S": [[10.06, 6.55, 11.12], [12.21, 5.2, 13.62], [4.96, 10.31, 10.36], [4.94, 7.91, 7.74], [6.59, 1.93, 9.97], [12.34, 0.03, 8.19], [0.27, 4.17, 11.23], [10.51, 5.08, 5.71], [13.82, 6.51, 5.71], [6.31, 13.91, 3.18], [10.98, 8.32, 6.19], [4.25, 11.07, 7.13], [2.82, 10.39, 12.98], [2.13, 4.09, 1.82], [8.33, 6.16, 14.11], [2.94, 5.96, 9.57], [7.91, 0.23, 0.22], [1.64, 7.28, 3.16], [3.28, 12.14, 1.78], [5.3, 7.93, 12.96], [7.5, 9.86, 6.24], [9.09, 3.33, 12.74], [1.14, 11.26, 4.0], [10.81, 11.34, 8.94], [3.41, 4.67, 12.79], [3.55, 1.46, 1.79], [6.81, 5.37, 11.04], [12.01, 5.99, 8.66], [9.36, 3.73, 9.13], [8.46, 6.89, 7.95], [13.08, 13.97, 4.34], [13.12, 11.18, 6.49], [5.92, 4.44, 8.0], [1.65, 13.6, 6.56], [5.19, 1.23, 6.84], [1.9, 9.11, 8.95], [6.03, 3.56, 0.48]], "Si": [[11.89, 6.44, 6.57], [12.02, 12.85, 9.86], [1.7, 1.28, 5.39], [3.95, 13.81, 0.63], [2.37, 4.42, 10.92], [3.96, 9.02, 11.76], [5.11, 2.54, 8.54], [9.91, 5.81, 9.1], [7.28, 3.91, 9.56], [7.41, 9.35, 4.12], [2.36, 7.76, 10.59], [2.8, 7.36, 1.28], [1.35, 12.77, 2.48], [3.95, 9.6, 8.64], [14.09, 4.59, 4.77], [0.01, 5.6, 12.84], [6.29, 3.63, 2.65], [8.08, 4.05, 0.35], [13.9, 12.5, 0.72], [11.52, 12.42, 7.21], [8.64, 5.37, 12.14], [9.34, 6.92, 5.94], [5.09, 1.66, 3.27], [6.23, 13.28, 0.97], [1.98, 5.46, 0.1], [3.92, 2.07, 5.31], [0.71, 0.76, 3.34], [0.17, 12.56, 5.38], [5.43, 9.45, 6.38], [1.88, 5.21, 3.61]], "Te": [[12.47, 3.94, 2.93], [8.85, 3.26, 2.66], [3.71, 4.66, 5.38], [12.14, 9.64, 2.96], [11.65, 9.52, 12.89], [4.82, 9.29, 3.93], [12.13, 0.27, 1.02], [9.55, 12.84, 5.78], [2.79, 2.36, 9.48], [2.89, 0.18, 12.54], [0.16, 2.91, 6.59], [8.01, 10.74, 12.64], [0.18, 11.87, 10.62], [10.67, 13.98, 11.58]]}}, "density": {"method": "The volume that VASP's r²SCAN+rVV10 gave after the learned potential's quench.", "known_error": "It was about 4% under the measured density in 32 chalcogenide glasses and films.", "g_per_cm3": 3.07}, "thermal_conductivity": {"method": "Calculated by the harmonic theory of Allen and Feldman, in r²SCAN+rVV10 without spin, by our plane-wave PAW DFT code. That relaxed the cell's atoms again at its volume, to 0.003 eV/Å, and found its force constants by perturbation theory, at 300 eV and Γ. They were interpolated to 4×4×4 wavevectors. The long-ranged forces of the Born charges are left out in this cell, and the levels there are smeared by 0.05 eV. A mode's diffusivity sums its couplings to the others by the heat flux, and we gave that sum's delta function a Gaussian's standard deviation of 0.61 meV, which is four spacings of the lower half of the modes. The modes have Bose–Einstein statistics, and the structure is frozen at every temperature. Anharmonicity, the long free paths of sound waves, any electrons' heat and a film's interfaces are left out.", "known_error": "It usually reads low, and it failed its check on changes. For about 35 chalcogenide glasses and films at room temperature, it gave a median of about 0.75 of the measured value, and 0.6 to 1.15 for eight in ten. Most bulk selenides read about 0.7, as did Ge₂Sb₂Te₅, the best-measured film, while one laboratory's films and two Te-rich glasses mostly read high. It followed the changes among bulk Ge–Ga–Se glasses, but among like tellurides it did worse than assuming none. Other temperatures are unchecked, and many such glasses soften or crystallise below 600 K.", "at_300_k_w_per_m_k": 0.186, "along_x_y_and_z_at_300_k_w_per_m_k": [0.184, 0.14, 0.234], "by_temperature_w_per_m_k": {"100 K": 0.155, "150 K": 0.171, "200 K": 0.179, "250 K": 0.183, "300 K": 0.186, "400 K": 0.189, "500 K": 0.191, "600 K": 0.192}, "notes_on_the_results": {"cautions": ["Its response to a field was very uneven, or off by over 10% by the program's estimate, so it was run again without the field."]}}, "run_times": ["r²SCAN+rVV10 relaxation, perturbation theory with a field and Allen–Feldman sums in our DFT code (100 atoms): 596 s on 16 vCPUs (AMD EPYC).", "r²SCAN+rVV10 relaxation, perturbation theory and Allen–Feldman sums in our DFT code (100 atoms): 533 s on 16 vCPUs (AMD EPYC)."]}